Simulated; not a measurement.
{"formula": "BaCuSF", "space_group": "P4/nmm", "property": "surface energy and band edges", "of": {"face": "(1 0 1)", "termination": "S, with CuF at 0.53 Å beneath it as cut"}, "method": {"name": "r²SCAN on a slab, with HSE06 for the band edges that are marked so", "program": "dft", "known_error": "In our tests on ten faces, ionisation energies were on average 0.4 eV off in HSE06 and 0.8 in r²SCAN, and up to 1.1 and 1.7 too low (MgO), and seven faces' affinities 0.3 and 0.4 eV off on average, and up to 0.9 and 1.2; the surface energy is untested."}, "notes": ["The cut breaks 9.8 Ba–S (3.31 Å), 4.9 Ba–F (2.61 Å) and 4.9 Cu–S (2.42 Å) bonds per nm², besides 4.9 Cu–Cu (2.89 Å) contacts, for the two new faces together.", "The slab is bare and stoichiometric. A learned potential (PET-OMat) chose its cut and starting positions, from which r²SCAN relaxed it, with its middle held. A reconstruction may have been missed.", "The remaining notes are on the crystal's structure and ground state.", "r²SCAN puts Cu's and Ag's filled d levels too high, so such a compound's gap is typically 0.6 to 1.1 eV too narrow, and can close."], "structure": {"origin_choice": 2, "cell": {"a": 4.092, "c": 9.071}, "sites": [["Ba", "2c", 0.25, 0.25, 0.3209], ["Cu", "2a", 0.75, 0.25, 0], ["S", "2c", 0.25, 0.25, 0.8568], ["F", "2b", 0.75, 0.25, 0.5]], "relaxed_in": "r²SCAN", "starting_structure": "a calculated one from the Materials Project", "slab": {"atoms": 40, "thickness_A": 18.7, "surface_cell": {"a": 4.09, "b": 9.95, "gamma": 90.0}}}, "values": {"surface_energy_J_per_m2": 0.49, "ionisation_energy_eV": 3.76, "electron_affinity_eV": 1.9, "ionisation_energy_hse06_eV": 4.39, "electron_affinity_hse06_eV": 1.63, "gap_at_face_eV": 1.86, "tensile_surface_stress_averaged_over_directions_N_per_m": 0.6, "outer_atoms_move_out_from_slab_middle_A": {"S": -0.18}}, "ground_state": {"method": "r²SCAN", "program": "dft", "energy_above_hull_meV_per_atom": 0, "magnetic_order": "none"}, "run_times": {"this_property": ["The learned potential PET-OMat, first guess at the structure, which DFT may not use (8 atoms): 13 s on 4 vCPUs (Intel Xeon).", "The learned potential PET-OMat, screening and relaxations of candidate slabs, 3 runs (at most 128 atoms): from 31 s (1 face) to 3.8 min (12 faces) on 16 vCPUs, summing to 5.0 min.", "r²SCAN relaxation in a fixed cell, 6 runs (8 k-points, cell with vacuum): from 16 s (24 atoms, 5 steps) to 39 s (48 atoms, 4 steps) on 16 vCPUs (AMD EPYC), summing to 2.9 min.", "r²SCAN single point, 9 runs: from 4 s (8 atoms, 90 k-points) to 30 s (24 atoms, 15 k-points, cell with vacuum) on 4 vCPUs (AMD EPYC), summing to 2.6 min.", "r²SCAN single point, 3 runs (cell with vacuum): from 16 s (40 atoms, 15 k-points) to 26 s (48 atoms, 10 k-points) on 16 vCPUs (AMD EPYC), summing to 59 s.", "r²SCAN single point with band energies, 3 runs (bands at 21 k-points, cell with vacuum): from 38 s to 53 s (both of those: 40 atoms, 15 k-points) on 16 vCPUs (AMD EPYC), summing to 2.4 min.", "r²SCAN single point with band energies, 2 runs (8 atoms, bands at 1 k-point): 4 s (64 k-points) and 6 s (75 k-points) on 4 vCPUs (AMD EPYC).", "HSE06 single point (8 atoms, 64 k-points): 9 s on 16 vCPUs (AMD EPYC).", "HSE06 single point, 3 runs (cell with vacuum): from 3.1 min (24 atoms, 6 k-points) to 4.2 min (32 atoms, 3 k-points) on 16 vCPUs (AMD EPYC), summing to 11 min.", "Together these used 6.3 vCPU-hours.", "These runs were for 3 cuts of its faces together."]}}